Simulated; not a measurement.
{"material": "A free film of antipolar orthorhombic (Pbca) HfO2 with (001) faces, 6 layers of cations thick, at its crystal's own lattice, bare, doped with 1 × (1 Ti for Hf) in the cell", "series": ["A free film of HfO2, 6 layers of cations thick, with 4 in each, at its crystal's own lattice, doped with 1 × (1 Ti for Hf) in the cell. What changes is the phase and its face.", "A free film of antipolar orthorhombic (Pbca) HfO2 with (001) faces, 6 layers of cations thick, at its crystal's own lattice, bare, doped with 1 × (a dopant's neutral group) in the cell. What changes is the dopant.", "A free film of a compound in the phase antipolar orthorhombic (Pbca) with (001) faces, 6 layers of cations thick, at its crystal's own lattice, bare, doped with 1 × (1 Ti for the host's cation) in the cell. What changes is the compound."], "method": "Plane-wave PAW DFT in VASP 6.6.1, with static nuclei and a 600 eV cutoff, on a neutral periodic film of Hf23TiO48 with 14 Å of vacuum and a dipole correction. It was cut from the crystal's r²SCAN+rVV10 structure (indexed on a cell of 9.976, 5.215 and 5.042 Å at 90.0°, 90.0° and 90.0°), with a face of 5.215 × 9.976 Å at 90.0°. Energies are on a 2×1 k-mesh that is shifted off Γ. Levels are on a 2×2 one with Γ, which can miss a band's edge, and so are HSE06's energies, as differences from r²SCAN+rVV10's. One-shot HSE06 is HSE06's energy and levels on r²SCAN+rVV10's orbitals, without self-consistency. There is no vibrational energy, substrate or electrode. The cell has 24 cation sites, 4 in each layer, so the dopants aren't dilute. At each depth the learned potential PET-MAD, with an electrostatic term of ours, searched their sites and surroundings, from the undoped film's r²SCAN+rVV10 structure. Both faces are grooved, as each outer plane has only half of its cations, in ridges. The layers here are equal groups of cations in order of height, so the top one is the ridge and half of the plane under it, and the second has the rest of that plane and half of the next. The middle has that one's other half, so a dopant there can lie as near a face as one in the second layer. Depths count from halfway up the ridge. The dopants stay in the named layers of cations, or for an anion beside them, and anything that only balances their charge may lie about a layer further. The middle is only 2 layers under a face's, so it isn't the bulk. It is both central layers, which dopants may share, so the sign of the vacuum's step there can depend on which the search took. r²SCAN+rVV10 relaxed the lowest few, with every atom free and steps from PET-MAD, and the other functionals' values are single points on the lowest that keeps the phase, or failing that the lowest. For the solution energy the undoped film takes up 1 cation of rutile TiO2 and gives off 1 cation of monoclinic HfO2. By our own mark, a doped film keeps its phase if the bonds of the half of its cations that lie furthest from the dopants are, as vectors, within 0.16 Å of the undoped film's on average.", "known_errors": ["r²SCAN+rVV10's segregation energies, against 4 estimated from annealed surfaces (Y in ZrO2 and Al2O3, Ca in MgO and Mg in Al2O3): 143% off on average (our mark is 50%), and 3 are too large in size; 4 of 4 have the right sign. This missed our marks. Their trends across dopants, and the solution energies, are unchecked.", "The crystals' ionisation energies in HSE06, one-shot or self-consistent, against 9 from photoemission on oxides and GaN: 7% off on average (our mark is 10%), and 3 are too large in size; the changes between them are 71% off (mark 50%), and 24 of 27 go the right way. This missed our marks.", "A search with twice the effort, from another seed, found a lower form, by over 0.05 eV a cell, in 3 of 35 of the dopants' depths that keep their phase. The largest gain was 1.05 eV a cell, or 70% of their mean solution energy.", "In PBEsol, Quantum ESPRESSO's energies for each area differ from VASP's by 1.1% on average, in 82 of our bare films.", "On average over the 348 of our bare HfO2 films that had both, one-shot HSE06 differs from self-consistent HSE06 by 0.3% in the energy for each area, +0.05 eV (+0.6%) in the ionisation energy and +0.13 eV (+2.5%) in the gap.", "Another code, our DFT code, with its own PAW files, puts the polar, antipolar and tetragonal crystals' r²SCAN+rVV10 energies over the monoclinic's within 2.1 meV per cation of VASP's, and within 3.5%.", "A dopant's own empty level may be further off. One-shot gaps are wider than self-consistent ones by 10% in TiO2, 32% in CeO2, and within 5% of them in our other compounds that had both.", "A doped film often has several nearly tied forms, and which is lowest can change the vacuum's step by 1 eV, or as much as its whole size."], "doubts": ["Some of these results are doubtful; see the notes after them."], "thickness_at_the_crystal's_density_nm": 1.51, "segregation_energy_eV_per_Ti": {"about": "The film's energy with the dopants there, over that with them in its middle.", "in the top layer": {"r²SCAN+rVV10": -1.098, "r²SCAN": -1.047, "PBEsol": -0.982, "LDA": -1.075, "one-shot HSE06": -1.067, "methods_agree_on_the_sign": "yes"}, "in the second layer": {"r²SCAN+rVV10": -0.256, "r²SCAN": -0.215, "PBEsol": -0.168, "LDA": -0.236, "one-shot HSE06": -0.338, "methods_agree_on_the_sign": "yes"}}, "about_the_edges": "Against the vacuum beside each face. The film's own edges are its last filled and first empty levels, wherever in the film they lie.", "the_undoped_film's_own_edges_eV": {"r²SCAN+rVV10": {"top": {"ionisation_energy": 7.08, "electron_affinity": 3.06}, "bottom": {"ionisation_energy": 7.08, "electron_affinity": 3.06}, "gap": 4.03}, "one-shot HSE06": {"top": {"ionisation_energy": 7.84, "electron_affinity": 2.62}, "bottom": {"ionisation_energy": 7.84, "electron_affinity": 2.62}, "gap": 5.22}}, "about_the_sites": "Coordinations are Hoppe's effective ones, with their weighted bond lengths, and charges are Bader's.", "with_the_dopants": {"in the top layer": {"search": "PET-MAD relaxed 176 starts, of which 0 left the phase, and r²SCAN+rVV10 relaxed 1. Of PET-MAD's starts, 2 came from the forms that like dopants or hosts take.", "r²SCAN+rVV10_change_in_the_bonds_far_from_them_A": 0.01, "that_change_in_each_layer_from_the_top_A": [0.2, 0.09, 0.03, 0.01, 0.01, 0.0], "solution_energy_eV_per_Ti": {"r²SCAN+rVV10": -0.761, "r²SCAN": -0.715, "PBEsol": -0.695, "LDA": -0.724, "one-shot HSE06": -0.669, "methods_agree_on_the_sign": "yes"}, "change_from_the_undoped_film_in_the_top's_vacuum_over_the_bottom's_eV": {"r²SCAN+rVV10": -0.55, "r²SCAN": -0.55, "PBEsol": -0.49, "LDA": -0.5}, "the_film's_own_edges_eV": {"r²SCAN+rVV10": {"top": {"ionisation_energy": 6.53, "electron_affinity": 3.24}, "bottom": {"ionisation_energy": 7.08, "electron_affinity": 3.79}, "gap": 3.3}, "one-shot HSE06": {"top": {"ionisation_energy": 7.29, "electron_affinity": 2.38}, "bottom": {"ionisation_energy": 7.84, "electron_affinity": 2.93}, "gap": 4.91}}, "r²SCAN+rVV10_sites": [{"what": "Ti", "depth_under_the_top_layer_A": -1.11, "coordination": 4.3, "bond_A": 1.882, "bader_charge_e": 2.26}]}, "in the second layer": {"search": "PET-MAD relaxed 176 starts, of which 0 left the phase, and r²SCAN+rVV10 relaxed 3. Of PET-MAD's starts, 2 came from the forms that like dopants or hosts take. DFT was given 1 of its starts since a like film or a separate search had ended in that form. The others ended +0.22 and +0.35 eV from this one.", "r²SCAN+rVV10_change_in_the_bonds_far_from_them_A": 0.02, "that_change_in_each_layer_from_the_top_A": [0.59, 0.33, 0.07, 0.03, 0.01, 0.01], "solution_energy_eV_per_Ti": {"r²SCAN+rVV10": 0.081, "r²SCAN": 0.117, "PBEsol": 0.119, "LDA": 0.114, "one-shot HSE06": 0.06, "methods_agree_on_the_sign": "yes"}, "change_from_the_undoped_film_in_the_top's_vacuum_over_the_bottom's_eV": {"r²SCAN+rVV10": -0.96, "r²SCAN": -0.96, "PBEsol": -0.88, "LDA": -0.88}, "the_film's_own_edges_eV": {"r²SCAN+rVV10": {"top": {"ionisation_energy": 6.12, "electron_affinity": 3.11}, "bottom": {"ionisation_energy": 7.09, "electron_affinity": 4.08}, "gap": 3.01}, "one-shot HSE06": {"top": {"ionisation_energy": 6.88, "electron_affinity": 2.16}, "bottom": {"ionisation_energy": 7.84, "electron_affinity": 3.12}, "gap": 4.72}}, "r²SCAN+rVV10_sites": [{"what": "Ti", "depth_under_the_top_layer_A": 1.35, "coordination": 5.2, "bond_A": 1.916, "bader_charge_e": 2.29}]}, "in the middle": {"search": "PET-MAD relaxed 179 starts, of which 0 left the phase, and r²SCAN+rVV10 relaxed 2. Of PET-MAD's starts, 5 came from the forms that like dopants or hosts take. The others ended +0.12 eV from this one.", "r²SCAN+rVV10_change_in_the_bonds_far_from_them_A": 0.01, "that_change_in_each_layer_from_the_top_A": [0.0, 0.01, 0.02, 0.06, 0.06, 0.04], "solution_energy_eV_per_Ti": {"r²SCAN+rVV10": 0.336, "r²SCAN": 0.332, "PBEsol": 0.287, "LDA": 0.35, "one-shot HSE06": 0.397, "methods_agree_on_the_sign": "yes"}, "change_from_the_undoped_film_in_the_top's_vacuum_over_the_bottom's_eV": {"r²SCAN+rVV10": 0.2, "r²SCAN": 0.2, "PBEsol": 0.19, "LDA": 0.19}, "the_film's_own_edges_eV": {"r²SCAN+rVV10": {"top": {"ionisation_energy": 7.08, "electron_affinity": 4.36}, "bottom": {"ionisation_energy": 6.88, "electron_affinity": 4.16}, "gap": 2.72}, "one-shot HSE06": {"top": {"ionisation_energy": 7.84, "electron_affinity": 3.41}, "bottom": {"ionisation_energy": 7.63, "electron_affinity": 3.21}, "gap": 4.43}}, "r²SCAN+rVV10_sites": [{"what": "Ti", "depth_under_the_top_layer_A": 8.54, "coordination": 5.6, "bond_A": 2.006, "bader_charge_e": 2.33}]}}, "r²SCAN+rVV10_structure_with_the_dopants_in_the_top_layer": {"cell_A": [[5.215, 0.0, 0.0], [0.0, 9.976, 0.0], [0.0, 0.0, 30.2]], "fractional_positions": {"O": "0.3148 0.7052 0.7688; 0.8291 0.7803 0.7552; 0.2372 0.9970 0.7114; 0.7169 0.0187 0.7103; 0.7633 0.5278 0.7092; 0.2372 0.4874 0.7086; 0.1785 0.7384 0.6880; 0.6431 0.7836 0.6754; 0.6270 0.2969 0.6513; 0.1264 0.2129 0.6505; 0.2717 0.9791 0.6265; 0.7478 0.0300 0.6254; 0.7760 0.5247 0.6243; 0.2484 0.4768 0.6241; 0.9005 0.7987 0.6011; 0.3925 0.7030 0.6010; 0.3891 0.2088 0.5652; 0.8884 0.2915 0.5646; 0.2523 0.9767 0.5430; 0.7747 0.0244 0.5422; 0.7519 0.5225 0.5418; 0.2763 0.4757 0.5412; 0.6352 0.7915 0.5199; 0.1348 0.7078 0.5182; 0.1380 0.2087 0.4813; 0.6373 0.2900 0.4811; 0.2758 0.9757 0.4595; 0.7753 0.5232 0.4589; 0.7524 0.0230 0.4586; 0.2520 0.4764 0.4580; 0.8880 0.7913 0.4364; 0.3892 0.7082 0.4359; 0.8927 0.2943 0.3974; 0.3923 0.2048 0.3973; 0.2474 0.9741 0.3765; 0.7477 0.5253 0.3762; 0.7744 0.0230 0.3753; 0.2746 0.4765 0.3750; 0.6227 0.7918 0.3511; 0.1225 0.7079 0.3511; 0.7019 0.2554 0.3128; 0.2022 0.2444 0.3127; 0.2192 0.9862 0.2926; 0.7189 0.5135 0.2923; 0.7395 0.0022 0.2895; 0.2394 0.4976 0.2893; 0.8037 0.2949 0.2313; 0.3037 0.2043 0.2312", "Ti": "0.0383 0.6471 0.7381", "Hf": "0.4862 0.8492 0.7324; 0.9669 0.9103 0.6700; 0.4821 0.5949 0.6673; 0.4717 0.1141 0.6672; 0.9788 0.3974 0.6671; 0.0475 0.1165 0.5848; 0.5483 0.3845 0.5841; 0.5497 0.8792 0.5838; 0.0483 0.6228 0.5811; 0.4794 0.1128 0.5017; 0.9793 0.3862 0.5011; 0.9776 0.8868 0.4998; 0.4798 0.6142 0.4990; 0.0497 0.1213 0.4183; 0.5494 0.3781 0.4181; 0.5473 0.8838 0.4164; 0.0469 0.6163 0.4162; 0.9720 0.8905 0.3340; 0.4722 0.6093 0.3338; 0.4745 0.0896 0.3312; 0.9747 0.4102 0.3310; 0.9877 0.1525 0.2630; 0.4874 0.3470 0.2630"}}, "notes_on_the_results": {"doubts": ["PET-MAD hasn't shown that the film with the dopants in the second layer returns to its phase with the host's own atoms put back, so its values may include a lasting rearrangement of the host."]}, "run_times": ["a crystal's r²SCAN+rVV10 relaxation in VASP, with steps from PET-MAD, 2 runs (12 to 24 atoms): 473 to 482 s each on 16 vCPUs (AMD EPYC).", "a search of the faces with the learned potential PET-MAD, 2 runs (72 atoms): 271 to 755 s each on 16 vCPUs (AMD EPYC, Intel Xeon).", "a film's r²SCAN+rVV10 relaxation in VASP, with steps from PET-MAD, 10 runs (72 atoms): 733 to 1,358 s each on 16 vCPUs (AMD EPYC, Intel Xeon).", "a search of the dopants' sites with the learned potential PET-MAD, 6 runs (72 atoms): 83 to 181 s each on 32 vCPUs (AMD EPYC, Intel Xeon).", "a search of the dopants' sites with the learned potential PET-MAD, 4 runs (72 atoms): 37 to 103 s each on 8 vCPUs (AMD EPYC, Intel Xeon).", "a film's single points in VASP, in r²SCAN+rVV10, r²SCAN, PBEsol and the LDA, with Bader's charges by critic2, 4 runs (72 atoms): 1,532 to 2,351 s each on 16 vCPUs (AMD EPYC, Intel Xeon).", "a film's one-shot HSE06 single point in VASP, after one in r²SCAN+rVV10, 4 runs (72 atoms): 1,151 to 1,417 s each on 32 vCPUs (AMD EPYC).", "a crystal's single points in VASP, in r²SCAN+rVV10, r²SCAN, PBEsol and the LDA, with Bader's charges by critic2, 2 runs (6 to 24 atoms): 170 to 298 s each on 8 vCPUs (AMD EPYC).", "a crystal's one-shot HSE06 single point in VASP, after one in r²SCAN+rVV10 (24 atoms): 265 s on 16 vCPUs (Intel Xeon).", "a crystal's r²SCAN+rVV10 relaxation in VASP, with steps from PET-MAD (6 atoms): 218 s on 8 vCPUs (AMD EPYC).", "a crystal's one-shot HSE06 single point in VASP, after one in r²SCAN+rVV10, 2 runs (6 to 12 atoms): 135 to 206 s each on 8 vCPUs (AMD EPYC).", "a crystal's single points in VASP, in r²SCAN+rVV10, r²SCAN, PBEsol and the LDA, with Bader's charges by critic2 (12 atoms): 176 s on 16 vCPUs (AMD EPYC)."]}